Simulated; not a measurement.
{"formula": "C16H26Cl4N2O8Pt", "space_group": "P-1", "property": "effective masses", "method": {"name": "r²SCAN+rVV10 without spin–orbit coupling or phonons, as the bare bands' conductivity masses, averaged over each edge's carriers at 300 K", "program": "The DFT code and BoltzTraP2 26.3.1"}, "notes": ["A carrier's mass is the harmonic mean over directions.", "The distance to the next band is the least at one k-point, among the states within 0.1 eV of the edge.", "Spin–orbit coupling on its heavy atoms can change the masses markedly.", "Values are capped at 50 mₑ. A heavier mass is only rough, and the interpolation's noise can make it far too light.", "Coordinates of k are in the reciprocal axes of the conventional cell.", "The remaining notes are on the crystal's structure and ground state.", "In a crystal of molecules, the gap in r²SCAN+rVV10 was typically 35 to 45% narrower than by G₀W₀ in our tests.", "With spin–orbit coupling a gap in r²SCAN+rVV10 is usually too narrow, so it needn't be nearer the real one than the gap without."], "structure": {"cell": {"a": 6.373, "b": 6.986, "c": 12.927, "alpha": 89.33, "beta": 88.08, "gamma": 70.91}, "sites": [["N", "2i", 0.4338, 0.3486, 0.1133], ["H", "2i", 0.0259, 1.0015, 0.6962], ["H", "2i", 0.0932, 0.3854, 0.4307], ["H", "2i", 0.1267, 0.3693, 0.1854], ["H", "2i", 0.1131, 0.4512, 0.0548], ["H", "2i", 0.1104, 0.8752, 0.5963], ["H", "2i", 0.162, 0.6079, 0.1531], ["H", "2i", 0.2768, 0.6221, 0.9533], ["H", "2i", 0.2772, 0.7729, 0.8004], ["H", "2i", 0.3188, 0.1816, 0.6638], ["H", "2i", 0.3831, 0.8999, 0.4764], ["H", "2i", 0.4571, 0.2143, 0.0739], ["H", "2i", 0.4694, 0.3928, 0.9014], ["H", "2i", 0.4898, 0.1617, 0.2444], ["Pt", "1a", 0, 0, 0], ["C", "2i", 0.1898, 0.4534, 0.1281], ["C", "2i", 0.2785, 0.6413, 0.442], ["C", "2i", 0.3235, 0.4764, 0.3685], ["C", "2i", 0.4098, 0.7707, 0.4261], ["C", "2i", 0.4298, 0.2688, 0.6496], ["C", "2i", 0.4516, 0.5277, 0.9469], ["C", "2i", 0.4553, 0.7149, 0.7839], ["C", "2i", 0.4853, 0.4507, 0.2931], ["O", "2i", 0.136, 0.6605, 0.5136], ["O", "2i", 0.1316, 0.9823, 0.6385], ["O", "2i", 0.208, 0.3482, 0.3745], ["O", "2i", 0.3899, 0.425, 0.7147], ["Cl", "2i", 0.1846, 0.9695, 0.1537], ["Cl", "2i", 0.2553, 0.1275, 0.9207]], "relaxed_in": "r²SCAN+rVV10", "starting_structure": "a measured one from the Crystallography Open Database"}, "values": {"electron_mass_mₑ": 5.0, "electron_masses_by_direction_mₑ": {"at 25° from a": 2.7, "at 4° from [11−1]": 5.0, "at 27° from the normal to the ac plane": "over 50"}, "electron_density_of_states_mass_mₑ": 5.9, "effective_density_of_conduction_states_at_300_K_per_cm3": 3.6e+20, "conduction_bottom_at": "zone-boundary point k = (0.5, 0, 0.5)", "distance_to_the_next_conduction_band_eV": 0.03, "hole_mass_mₑ": 5.8, "hole_masses_by_direction_mₑ": {"along a": 2.0, "normal to the ac plane": "over 50", "normal to the ab plane": "over 50"}, "hole_density_of_states_mass_mₑ": 7.5, "effective_density_of_valence_states_at_300_K_per_cm3": 5.2e+20, "valence_top_at": "zone-boundary point k = (0.5, 0, 0)", "distance_to_the_next_valence_band_eV": 0.04}, "ground_state": {"method": "r²SCAN+rVV10", "program": "dft", "energy_above_hull_meV_per_atom": 223, "magnetic_order": "none"}, "notes_on_the_results": {"notes": ["Electrons, whose edge lies at the zone-boundary point k = (0.5, 0, 0.5): 2.68 mₑ at 25° from a, 4.95 at 4° from [11−1] and 50 at 27° from the normal to the ac plane, with a harmonic mean of 5.04. Their density-of-states mass, with all bands and valleys, is 5.89 mₑ. At the edge's own wavevector, the next band lies 0.22 eV higher. Among the states within 0.1 eV of the edge, that vertical distance falls to about 0.03 eV.", "The valence band comes within 0.02 eV of its top at the zone-boundary point k = (0.5, 0, 0.5) too.", "Holes, whose edge lies at the zone-boundary point k = (0.5, 0, 0): 1.99 mₑ along a, 94 normal to the ac plane and 4100 normal to the ab plane, with a harmonic mean of 5.84. Their band comes within 0.02 eV of that edge at the zone-boundary point k = (0.5, 0, 0.5), where the gap counts as direct. Their density-of-states mass, with all bands and valleys, is 7.55 mₑ. At the edge's own wavevector, the next band lies 0.16 eV lower. Among the states within 0.1 eV of the edge, that vertical distance falls to about 0.04 eV."], "on_the_method": {"known_error": "We have no test on crystals of molecules or on bands as narrow as its electrons' and holes', whose masses depend strongly on the functional, and whose real carriers often hop as small polarons."}}, "run_times": {"this_property": ["r²SCAN+rVV10 single point with band energies, 5 runs (57 atoms, 18 k-points): from 18 s (bands at 58 k-points) to 73 s (bands at 320 k-points) on 16 vCPUs (Intel Xeon), summing to 3.7 min.", "BoltzTraP2, band interpolation and Boltzmann transport (57 atoms, 6 bands, 380 irreducible k-points): 5 s on 4 vCPUs (Intel Xeon).", "Together these used 59 vCPU-minutes."]}}